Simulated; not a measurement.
{"formula": "CsLiAs", "space_group": "C2/m", "property": "Bader charges", "method": {"name": "r²SCAN+rVV10, with Bader's analysis of the density", "program": "our DFT code", "known_error": "In our tests on over 100 crystals, our DFT code's and VASP's mean charges of an element differed by 0.01 e in the median, and by about 0.3 e at most, in perchlorates, where our DFT code's match a calculation with all the electrons."}, "notes": ["A Bader charge is not an oxidation state: in a salt it's usually smaller, and in an alloy it also counts how the atoms share the space.", "Our own script averages the atoms' charges, and gives any maximum of the density on a bond between two like atoms of a non-metal or metalloid to those atoms."], "caution": "The crystal's structure or ground state is in some doubt; see the notes after the results.", "structure": {"cell": {"a": 6.01, "b": 7.533, "c": 7.729, "beta": 98.67}, "sites": [["Cs", "4i", 0.2242, 0, 0.3469], ["Li", "4g", 0, 0.2067, 0], ["As", "4i", 0.324, 0, 0.8808]], "relaxed_in": "r²SCAN+rVV10", "starting_structure": "a calculated one from the Alexandria database"}, "values": {"mean_charges_e": {"Cs": 0.64, "Li": 0.86, "As": -1.5}, "mean_basin_volumes_Å3": {"Cs": 39.9, "Li": 3.8, "As": 42.7}}, "ground_state": {"method": "r²SCAN+rVV10", "program": "our DFT code", "energy_above_hull_meV_per_atom": 59, "magnetic_order": "none"}, "notes_on_the_results": {"notes": ["The remaining notes are on the crystal's structure and ground state.", "At its size, the gap in r²SCAN+rVV10 is typically 20 to 40% too narrow, by our tests, and can be under half the real one."]}, "run_times": {"this_property": ["Our DFT code, r²SCAN+rVV10 single point with Bader charges (6 atoms, 240 k-points): 26 s on 4 vCPUs (Intel Xeon)."]}}